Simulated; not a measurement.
{"formula": "KDy(CO3)2", "space_group": "C2/c", "property": "infrared spectrum", "method": {"name": "r²SCAN, from the harmonic vibrations at Γ and the Born charges", "program": "our DFT code", "known_error": "In our tests of r²SCAN on 200 measured infrared and Raman lines of 41 crystals, half of the frequencies were within 1.6% and nine in ten within 7%, soft ones worst, but no intensity was compared with a measurement; none of those tests used our PAW files with 4f in the core."}, "notes": ["By symmetry, the optical modes are 14Ag + 16Bg, seen in Raman spectra alone; and 13Au + 14Bu, seen in infrared spectra alone.", "Only a few kinds of bond are examined in naming a mode's motion, so it may also stretch others.", "The lines are at their harmonic, transverse frequencies. Stability away from Γ wasn't calculated. Intensities are areas, averaged over directions and for a mole of the formula as it's written. A relative one has the largest as 100, and is null where symmetry forbids the line. Brackets give the direction of the field that is absorbed. Only the main shares of the kinetic energy are given.", "The remaining notes are on the crystal's structure and ground state.", "Dy is calculated as trivalent, with its 4f electrons held in the core, so their moment and levels are left out. Its PAW file is pslibrary's, regenerated with an added f projector that was set by agreement with VASP.", "The gap in r²SCAN is usually too narrow, but the 4f levels that are left out, above all Pr's and Tb's, can really lie inside a wide gap, and make the real one narrower still."], "caution": "Some of these results are doubtful; see the notes after them.", "values": {"infrared_active_lines": 27, "strongest_line_cm-1": 1533, "its_intensity_km_per_mol": 2693, "total_intensity_km_per_mol": 8051, "highest_polar_longitudinal_frequency_cm-1": 1657, "lines": [{"frequency_cm-1": 72, "symmetry": "Bg", "relative_intensity": null, "raman_active": true, "kinetic_energy": "Dy 53%, O 28%"}, {"frequency_cm-1": 73, "symmetry": "Ag", "relative_intensity": null, "raman_active": true, "kinetic_energy": "Dy 53%, O 35%"}, {"frequency_cm-1": 81, "symmetry": "Bu (⊥ b)", "relative_intensity": 0, "raman_active": false, "kinetic_energy": "K 61%, O 32%"}, {"frequency_cm-1": 88, "symmetry": "Bg", "relative_intensity": null, "raman_active": true, "kinetic_energy": "O 67%, K 17%"}, {"frequency_cm-1": 108, "symmetry": "Au (∥ b)", "relative_intensity": 0, "raman_active": false, "kinetic_energy": "K 45%, O 30%, Dy 20%"}, {"frequency_cm-1": 111, "symmetry": "Ag", "relative_intensity": null, "raman_active": true, "kinetic_energy": "K 59%, Dy 19%, O 18%"}, {"frequency_cm-1": 116, "symmetry": "Bg", "relative_intensity": null, "raman_active": true, "kinetic_energy": "K 64%, O 32%"}, {"frequency_cm-1": 118, "symmetry": "Bu (⊥ b)", "relative_intensity": 1, "raman_active": false, "kinetic_energy": "O 72%", "motion": "turns CO₃ groups"}, {"frequency_cm-1": 126, "symmetry": "Bg", "relative_intensity": null, "raman_active": true, "kinetic_energy": "K 75%"}, {"frequency_cm-1": 129, "symmetry": "Bu (⊥ b)", "relative_intensity": 1, "raman_active": false, "kinetic_energy": "K 68%, O 16%"}, {"frequency_cm-1": 130, "symmetry": "Au (∥ b)", "relative_intensity": 0, "raman_active": false, "kinetic_energy": "O 86%", "motion": "turns CO₃ groups"}, {"frequency_cm-1": 139, "symmetry": "Ag", "relative_intensity": null, "raman_active": true, "kinetic_energy": "O 74%"}, {"frequency_cm-1": 142, "symmetry": "Bg", "relative_intensity": null, "raman_active": true, "kinetic_energy": "Dy 76%, O 16%"}, {"frequency_cm-1": 155, "symmetry": "Au (∥ b)", "relative_intensity": 2, "raman_active": false, "kinetic_energy": "O 63%, K 29%"}, {"frequency_cm-1": 156, "symmetry": "Bg", "relative_intensity": null, "raman_active": true, "kinetic_energy": "O 79%"}, {"frequency_cm-1": 160, "symmetry": "Ag", "relative_intensity": null, "raman_active": true, "kinetic_energy": "O 66%"}, {"frequency_cm-1": 167, "symmetry": "Bu (⊥ b)", "relative_intensity": 3, "raman_active": false, "kinetic_energy": "O 66%, Dy 26%"}, {"frequency_cm-1": 179, "symmetry": "Bg", "relative_intensity": null, "raman_active": true, "kinetic_energy": "O 67%, Dy 17%"}, {"frequency_cm-1": 179, "symmetry": "Bu (⊥ b)", "relative_intensity": 6, "raman_active": false, "kinetic_energy": "O 62%, K 24%"}, {"frequency_cm-1": 189, "symmetry": "Au (∥ b)", "relative_intensity": 4, "raman_active": false, "kinetic_energy": "O 81%"}, {"frequency_cm-1": 194, "symmetry": "Ag", "relative_intensity": null, "raman_active": true, "kinetic_energy": "O 97%", "motion": "turns CO₃ groups"}, {"frequency_cm-1": 209, "symmetry": "Bu (⊥ b)", "relative_intensity": 0, "raman_active": false, "kinetic_energy": "O 83%"}, {"frequency_cm-1": 220, "symmetry": "Ag", "relative_intensity": null, "raman_active": true, "kinetic_energy": "O 84%", "motion": "turns CO₃ groups"}, {"frequency_cm-1": 223, "symmetry": "Bg", "relative_intensity": null, "raman_active": true, "kinetic_energy": "O 83%"}, {"frequency_cm-1": 229, "symmetry": "Au (∥ b)", "relative_intensity": 7, "raman_active": false, "kinetic_energy": "O 83%", "motion": "turns CO₃ groups"}, {"frequency_cm-1": 233, "symmetry": "Bu (⊥ b)", "relative_intensity": 7, "raman_active": false, "kinetic_energy": "O 75%, Dy 17%", "motion": "stretches Dy–O"}, {"frequency_cm-1": 252, "symmetry": "Bg", "relative_intensity": null, "raman_active": true, "kinetic_energy": "O 83%", "motion": "stretches Dy–O"}, {"frequency_cm-1": 258, "symmetry": "Ag", "relative_intensity": null, "raman_active": true, "kinetic_energy": "O 75%", "motion": "shifts CO₃ groups"}, {"frequency_cm-1": 265, "symmetry": "Au (∥ b)", "relative_intensity": 6, "raman_active": false, "kinetic_energy": "O 78%", "motion": "shifts CO₃ groups"}, {"frequency_cm-1": 284, "symmetry": "Bu (⊥ b)", "relative_intensity": 10, "raman_active": false, "kinetic_energy": "O 78%", "motion": "stretches Dy–O"}, {"frequency_cm-1": 288, "symmetry": "Bg", "relative_intensity": null, "raman_active": true, "kinetic_energy": "O 79%", "motion": "shifts CO₃ groups"}, {"frequency_cm-1": 347, "symmetry": "Au (∥ b)", "relative_intensity": 0, "raman_active": false, "kinetic_energy": "O 91%", "motion": "turns CO₃ groups"}, {"frequency_cm-1": 350, "symmetry": "Ag", "relative_intensity": null, "raman_active": true, "kinetic_energy": "O 93%", "motion": "turns CO₃ groups"}, {"frequency_cm-1": 661, "symmetry": "Bu (⊥ b)", "relative_intensity": 0, "raman_active": false, "kinetic_energy": "O 92%", "motion": "bends CO₃ groups"}, {"frequency_cm-1": 667, "symmetry": "Au (∥ b)", "relative_intensity": 0, "raman_active": false, "kinetic_energy": "O 92%", "motion": "bends CO₃ groups"}, {"frequency_cm-1": 669, "symmetry": "Bg", "relative_intensity": null, "raman_active": true, "kinetic_energy": "O 92%", "motion": "bends CO₃ groups"}, {"frequency_cm-1": 675, "symmetry": "Ag", "relative_intensity": null, "raman_active": true, "kinetic_energy": "O 91%", "motion": "bends CO₃ groups"}, {"frequency_cm-1": 745, "symmetry": "Bu (⊥ b)", "relative_intensity": 0, "raman_active": false, "kinetic_energy": "O 91%", "motion": "bends CO₃ groups"}, {"frequency_cm-1": 747, "symmetry": "Bg", "relative_intensity": null, "raman_active": true, "kinetic_energy": "O 90%", "motion": "bends CO₃ groups"}, {"frequency_cm-1": 754, "symmetry": "Ag", "relative_intensity": null, "raman_active": true, "kinetic_energy": "O 91%", "motion": "bends CO₃ groups"}, {"frequency_cm-1": 764, "symmetry": "Au (∥ b)", "relative_intensity": 0, "raman_active": false, "kinetic_energy": "O 88%", "motion": "bends CO₃ groups"}, {"frequency_cm-1": 847, "symmetry": "Bu (⊥ b)", "relative_intensity": 4, "raman_active": false, "kinetic_energy": "C 80%, O 20%", "motion": "bends CO₃ groups"}, {"frequency_cm-1": 849, "symmetry": "Bg", "relative_intensity": null, "raman_active": true, "kinetic_energy": "C 79%, O 21%", "motion": "bends CO₃ groups"}, {"frequency_cm-1": 849, "symmetry": "Au (∥ b)", "relative_intensity": 1, "raman_active": false, "kinetic_energy": "C 77%, O 23%", "motion": "bends CO₃ groups"}, {"frequency_cm-1": 852, "symmetry": "Ag", "relative_intensity": null, "raman_active": true, "kinetic_energy": "C 78%, O 21%", "motion": "bends CO₃ groups"}, {"frequency_cm-1": 1104, "symmetry": "Bu (⊥ b)", "relative_intensity": 4, "raman_active": false, "kinetic_energy": "O 97%", "motion": "stretches C–O symmetrically"}, {"frequency_cm-1": 1105, "symmetry": "Au (∥ b)", "relative_intensity": 0, "raman_active": false, "kinetic_energy": "O 98%", "motion": "stretches C–O symmetrically"}, {"frequency_cm-1": 1106, "symmetry": "Bg", "relative_intensity": null, "raman_active": true, "kinetic_energy": "O 98%", "motion": "stretches C–O symmetrically"}, {"frequency_cm-1": 1115, "symmetry": "Ag", "relative_intensity": null, "raman_active": true, "kinetic_energy": "O 99%", "motion": "stretches C–O symmetrically"}, {"frequency_cm-1": 1357, "symmetry": "Bu (⊥ b)", "relative_intensity": 99, "raman_active": false, "kinetic_energy": "C 71%, O 29%", "motion": "stretches C–O antisymmetrically"}, {"frequency_cm-1": 1405, "symmetry": "Ag", "relative_intensity": null, "raman_active": true, "kinetic_energy": "C 71%, O 29%", "motion": "stretches C–O antisymmetrically"}, {"frequency_cm-1": 1416, "symmetry": "Bg", "relative_intensity": null, "raman_active": true, "kinetic_energy": "C 70%, O 30%", "motion": "stretches C–O antisymmetrically"}, {"frequency_cm-1": 1417, "symmetry": "Au (∥ b)", "relative_intensity": 6, "raman_active": false, "kinetic_energy": "C 71%, O 29%", "motion": "stretches C–O antisymmetrically"}, {"frequency_cm-1": 1522, "symmetry": "Ag", "relative_intensity": null, "raman_active": true, "kinetic_energy": "C 73%, O 27%", "motion": "stretches C–O antisymmetrically"}, {"frequency_cm-1": 1531, "symmetry": "Bg", "relative_intensity": null, "raman_active": true, "kinetic_energy": "C 73%, O 27%", "motion": "stretches C–O antisymmetrically"}, {"frequency_cm-1": 1533, "symmetry": "Bu (⊥ b)", "relative_intensity": 34, "raman_active": false, "kinetic_energy": "C 72%, O 28%", "motion": "stretches C–O antisymmetrically"}, {"frequency_cm-1": 1533, "symmetry": "Au (∥ b)", "relative_intensity": 100, "raman_active": false, "kinetic_energy": "C 72%, O 28%", "motion": "stretches C–O antisymmetrically"}]}, "structure": {"cell": {"a": 8.379, "b": 9.544, "c": 6.902, "beta": 110.15}, "sites": [["K", "4e", 0, 0.1229, 0.25], ["Dy", "4e", 0, 0.5936, 0.25], ["C", "8f", 0.231, 0.3754, 0.2549], ["O", "8f", 0.0846, 0.3828, 0.1048], ["O", "8f", 0.1739, 0.2306, 0.7239], ["O", "8f", 0.232, 0.0215, 0.6185]], "relaxed_in": "r²SCAN", "starting_structure": "a calculated one from the Materials Project"}, "ground_state": {"method": "r²SCAN", "program": "our DFT code", "energy_above_hull_meV_per_atom": 0, "magnetic_order_without_4f_moments": "none"}, "notes_on_the_results": {"notes": ["The second strongest line, at 1357 cm⁻¹, is 99% as strong as the strongest, so a small error could make them change places.", "The Born charges, as means over directions and each element's atoms, are 1.18 for K, 4.02 for Dy, 2.33 for C and −1.64 for O. A line's dipole needn't follow from the mean Born charges, since their principal values run from 0.35 to 3.85 for C and from −3.59 to −0.70 for O."]}, "run_times": {"this_property": ["Our DFT code, r²SCAN DFPT Γ-point phonons, permittivity and Born charges with their ground state (20 atoms, 45 k-points): 6.2 min on 16 vCPUs (AMD EPYC)."]}}